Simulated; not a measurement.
{"formula": "Mg4TeSe2S", "space_group": "P-4m2", "property": "band gap under pressure", "method": {"name": "r²SCAN+rVV10, from cells of slightly less and more volume with the shape and atoms relaxed, at 0 K", "program": "dft", "known_error": "In our tests of r²SCAN on nine mostly stiff crystals without moments, the gap's dE/d ln V was on average 1.0 eV from the measured one and its dE/dP 7 meV per GPa, though a soft crystal's error per GPa can be many times that."}, "notes": ["The slopes leave out spin–orbit coupling, which can change them.", "The remaining notes are on the crystal's structure and ground state.", "The gap in r²SCAN+rVV10 is typically 20 to 30% too narrow, by our tests."], "caution": "Some of these results are doubtful; see the notes after them.", "values": {"gap_slope_with_pressure_meV_per_GPa": null, "gap_slope_with_log_volume_eV": null, "least_direct_gap_slope_with_log_volume_eV": null, "hydrostatic_bulk_modulus_GPa": 49.2}, "structure": {"cell": {"a": 4.259, "c": 11.794}, "sites": [["Mg", "2g", 0, 0.5, 0.1467], ["Mg", "2g", 0, 0.5, 0.6077], ["Te", "1a", 0, 0, 0], ["Se", "2f", 0.5, 0.5, 0.2702], ["S", "1d", 0, 0, 0.5]], "relaxed_in": "r²SCAN+rVV10", "starting_structure": "a calculated one, made by putting other elements into a structure from the Materials Project or the Crystallography Open Database and relaxing it with the learned potential PET-OMat"}, "ground_state": {"method": "r²SCAN+rVV10", "program": "dft", "energy_above_hull_meV_per_atom": 48, "band_gap_eV": 2.55, "band_gap_with_spin_orbit_eV": 2.5, "magnetic_order": "none"}, "notes_on_the_results": {"notes": ["With 2% less and more volume (steps of 0.02 in ln V), and the shape and atoms relaxed, the pressure changes by +1.02 and −0.95 GPa, which is a bulk modulus of 49.2 GPa. Each 1% of volume changes a by 0.28% and c by 0.44%.", "The r²SCAN+rVV10 gap changes by +66 meV when squeezed and by −74 meV when stretched. Those make no single slope. The squeezed side alone gives a dE/d ln V of −3.28 eV and the stretched side −3.72, and neither counts as a result.", "The least direct gap changes by +69 meV when squeezed and by −77 meV when stretched. Those make no single slope. The squeezed side alone gives a dE/d ln V of −3.45 eV and the stretched side −3.85, and neither counts as a result."]}, "run_times": {"this_property": ["r²SCAN+rVV10 relaxation in a fixed cell, 7 runs (8 atoms, 196 k-points): from 6 s (1 step) to 13 s (3 steps) on 16 vCPUs (AMD EPYC), summing to 66 s.", "r²SCAN+rVV10 single point with band energies, 3 runs (8 atoms, 50 k-points, bands at 31 k-points): 14 to 15 s each on 4 vCPUs (AMD EPYC), summing to 44 s.", "Together these used 21 vCPU-minutes."]}}